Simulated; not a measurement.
{"formula": "MnGa2TeSe3", "space_group": "P1", "property": "orbital make-up of the electronic states", "method": {"name": "r²SCAN+rVV10, with Löwdin's projections of the states", "program": "our DFT code", "known_error": "In our tests on 61 crystals, our DFT code and VASP agreed within 0.05 eV on a centre and 1 point on a share nine times in ten, but another choice of orbitals often changes a share by 10 to 60% of itself, and typically moves a centre by 0.1 eV, or by 0.3 for an early metal's d and 0.7 for a metal's p."}, "notes": ["Our DFT code projects the states on free atoms' orbitals, made orthogonal by Löwdin's method, and our own script averages over energy, so counts and shares are approximate.", "A shell's centre is the mean energy of the middle 80% of its filled states, over all its element's atoms, and its marks are the means around their 10% and 90% points. Its count includes its share of the bonds, so a formally empty shell has one too.", "Energies are from the valence-band top, and states are counted down to −12 eV, or −17 for Ga 4s, Ga 4p, Te 5s, Te 5p and Se 4p. A shell may have gaps between its marks, so its centre is a mean and needn't be a level. Weight in a distant band can pull a mark far out, and the centre too.", "The shares of the highest filled and the lowest empty state are means over any states that are degenerate with them. Those within 0.3 eV can differ, since a flatter band nearby can outweigh that state.", "The rest of the states lies in shells that aren't named, such as most elements' outer s, or in no orbital, as between the atoms. Most metals' empty p shells aren't projected on, so their neighbours' counts and shares take in part of that weight.", "These states are calculated without spin–orbit coupling, which would split Se 4p and Te 5p.", "The remaining notes are on the crystal's structure and ground state.", "Without a U, the gap in r²SCAN+rVV10 of a compound with moments on an open d shell can be several times too narrow.", "r²SCAN+rVV10 can choose the wrong magnetic order, or give one to a crystal that really has none."], "structure": {"cell": {"a": 5.723, "b": 5.824, "c": 6.787, "alpha": 113.96, "beta": 114.34, "gamma": 90.85}, "sites": [["Mn", "1a", 0, 0, 0], ["Ga", "1a", 0.5281, 0.4875, 0.012], ["Ga", "1a", 0.7842, 0.2587, 0.5209], ["Te", "1a", 0.3974, 0.8602, 0.2925], ["Se", "1a", 0.156, 0.1219, 0.7491], ["Se", "1a", 0.626, 0.6048, 0.7459], ["Se", "1a", 0.9085, 0.3944, 0.2776]], "relaxed_in": "r²SCAN+rVV10", "starting_structure": "a calculated one from the Open Quantum Materials Database"}, "values": {"filled_shells": {"Mn 3d": {"electrons_per_atom": 5.3, "centre_eV": -2.86, "lower_mark_eV": -3.8, "upper_mark_eV": -1.1}, "Ga 4s": {"electrons_per_atom": 1.1, "centre_eV": -7.17, "lower_mark_eV": -13.3, "upper_mark_eV": -4.3}, "Ga 4p": {"electrons_per_atom": 1.8, "centre_eV": null, "lower_mark_eV": null, "upper_mark_eV": -1.6}, "Te 5s": {"electrons_per_atom": 1.7, "centre_eV": -10.65, "lower_mark_eV": -11.2, "upper_mark_eV": -6.1}, "Te 5p": {"electrons_per_atom": 4.4, "centre_eV": -2.07, "lower_mark_eV": -5.0, "upper_mark_eV": -0.4}, "Se 4p": {"electrons_per_atom": 4.6, "centre_eV": -2.64, "lower_mark_eV": -5.4, "upper_mark_eV": -0.8}}, "shares_within_0.3_eV_of_the_valence_band_top_percent": {"Se 4p": 45, "Te 5p": 36, "Mn 3d": 11, "Ga 4p": 3, "Te 5s": 1, "Ga 4s": 1, "the rest": 3}, "shares_within_0.3_eV_of_the_conduction_band_bottom_percent": {"Mn 3d": 50, "Ga 4s": 17, "Se 4p": 12, "Te 5p": 5, "Ga 4p": 5, "the rest": 10}, "shares_of_the_highest_filled_state_percent": {"Se 4p": 51, "Te 5p": 30, "Mn 3d": 10, "Ga 4p": 4, "Te 5s": 1, "the rest": 3}, "shares_of_the_lowest_empty_state_percent": {"Mn 3d": 41, "Ga 4s": 24, "Se 4p": 13, "Te 5p": 11, "Ga 4p": 3, "the rest": 9}}, "ground_state": {"method": "r²SCAN+rVV10", "program": "our DFT code", "energy_above_hull_meV_per_atom": 15, "magnetic_order": "antiferromagnetic"}, "notes_on_the_results": {"notes": ["Part of Ga 4p lies far down, among the s bands, which pull its lower mark down to −12.9 eV, and can pull its centre too, which comes out at −5.36 eV, so neither is given as a value."]}, "run_times": {"this_property": ["Our DFT code, r²SCAN+rVV10 single point with density of states (14 atoms, 60 k-points, 594-point k-mesh for the density of states, spin-polarised): 5.2 min on 16 vCPUs (AMD EPYC)."]}}